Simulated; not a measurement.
{"material": "amorphous SiO₂/largely crystalline HfO₂ with an oxide layer of 75% Nb and 25% Ac", "family": "dipole layers between amorphous silica and largely crystalline hafnia", "design": {"dopant": "Ac", "codopant": "Nb", "share": 75}, "added_cations_1e14_per_cm2": {"Ac": 1.81, "Nb": 5.44}, "method": "Learned potentials made this structure. NEP89 quenched the two films, and PET-MAD relaxed them, and then, with every mass set to 25 u, melted the middle of the stack at 5000 K, held it at 3200 K for 4.5 ps, cooled it to 1400 K in 9 ps and then to 100 K, and relaxed it. r²SCAN at 500 eV (PAW, Γ point, dipole correction) then relaxed it for up to 12 steps, towards 0.12 eV/Å. Atoms tagged 0 stayed where the potentials put them, and those tagged 2 moved as one body. The undoped stacks' and crystalline oxides' values were calculated beforehand in the DFT code, with the same PAW files. A threshold shift is the vacuum step of a blank, which is the same stack with a layer of HfO₂, less this stack's.", "check_against_measurements": "This method missed its check: for six elements, differences between mean shifts were 0.32 V off, where 0.25 was allowed and predicting no change gives 0.44. That supports a large change's direction, and not its size. The other quantities are unchecked. No measured shift was compared for Ac. No measured shift was compared for Nb.", "limits": "There is no silicon channel, gate metal or fixed charge, and the layer was put at the interface by hand. The potentials have no explicit long-range electrostatics. PET-MAD's energies favour large dipoles more than r²SCAN's do, so it probably exaggerates differences between layers. The slab's free faces can set its gap. The melt's height is fixed by an assumed volume for each oxide, which the added thickness mostly repeats.", "note": "This is one small glass. Its step scatters from glass to glass by 0.6 to 1.2 V, depending on the layer, so only the mean of many is a prediction. A state's shares are as the DFT code divides it among the atoms, and another division would give other shares.", "zero_of_the_shifts": "The blank only adds HfO₂ to HfO₂, which should shift nothing, yet its vacuum step lies 0.26 ± 0.05 V from that of the stack with no layer, for an unknown cause. So the zero of these shifts is unsure by about that much, and those from the blank were mostly more negative than the measured ones. This layer's mean shift is negative from the blank and positive from the stack with no layer, so the calculation doesn't show which way it moves a threshold.", "threshold_shift_of_all_cells_V": {"mean": -0.181, "standard_error": 0.074, "cells": 128, "mean_from_the_stack_with_no_layer": 0.084}, "r2SCAN": {"vacuum_step_hafnia_less_silica_eV": -3.659, "slab_gap_eV": 1.527, "highest_filled_state_shares": {"Si": 0.05, "O": 0.95, "Hf": 0.0, "Nb": 0.0, "Ac": 0.0}, "lowest_empty_state_shares": {"Si": 0.0, "O": 0.32, "Hf": 0.05, "Nb": 0.62, "Ac": 0.01}, "threshold_shift_V": 2.286, "largest_force_left_eV_per_angstrom": 0.094, "dopants": {"Ac": {"effective_coordination_number": 6.92, "oxygen_bond_angstrom": 2.616, "share_of_its_oxygens_on_Si": 0.15, "share_of_its_oxygens_on_Hf": 0.62}, "Nb": {"effective_coordination_number": 5.12, "oxygen_bond_angstrom": 1.961, "share_of_its_oxygens_on_Si": 0.15, "share_of_its_oxygens_on_Hf": 0.63}}, "Si_O_Si_bridges": 45, "oxygens_on_one_Si": 7, "O_O_bonds": 0}, "structure_from_the_learned_potentials": {"cell_angstrom": [10.5, 10.5, 30.0], "elements": "Si Si Si O Si O Si O O O O Si Si Si Si O O Si O Si Si O O Si O Si O O Si O O Si O Si O Si Si O Si Si Si O O O O O O O O Si O O O O Si O O O O O O O O O O O O O O O O O O Hf Hf O O O O O O O O O Hf O O O O O O O O Hf O O O Hf O Hf O O Hf O Hf Hf Hf O O O Hf O O Hf Hf O O Hf O O Hf Hf O O O Hf Hf O O Hf Hf O Hf O O O O Hf Hf O O Hf O O O O O Nb O O O O O O Nb O Nb O O Ac Nb O O Nb Nb O Ac O O O", "tags": "10111100011101110101110110100110100001000111000001010100100100000101011121111211211122212221211122121122112222222211222211212111121121211212122111111111111111111111111111", "positions_angstrom": [[5.25, 7.624, 11.295], [4.583, 10.281, 6.348], [3.205, 5.503, 11.301], [7.804, 2.568, 12.679], [8.938, 10.143, 11.095], [8.321, 4.0, 10.341], [7.96, 3.932, 8.734], [3.571, 0.845, 5.59], [2.392, 4.998, 7.852], [4.25, 5.121, 16.86], [5.875, 6.983, 9.929], [6.301, 8.1, 14.15], [2.43, 1.911, 6.107], [3.687, 10.47, 11.256], [4.662, 2.808, 10.771], [2.931, 0.596, 9.965], [4.439, 0.126, 7.951], [0.498, 6.535, 12.41], [9.932, 1.533, 7.606], [6.951, 5.084, 14.228], [7.472, 3.796, 11.696], [4.344, 6.438, 12.022], [4.771, 2.489, 9.129], [1.058, 9.274, 11.847], [1.803, 5.622, 12.074], [3.667, 1.329, 8.753], [3.173, 6.268, 9.89], [2.744, 3.464, 5.679], [8.448, 7.494, 6.905], [7.254, 9.373, 14.652], [2.448, 10.066, 12.22], [3.612, 7.319, 6.635], [0.932, 8.675, 10.344], [7.721, 10.218, 6.167], [0.664, 5.128, 5.986], [2.115, 6.365, 8.684], [6.062, 6.389, 8.374], [7.39, 5.103, 12.679], [2.249, 4.91, 6.227], [8.604, 1.15, 8.46], [9.87, 1.815, 6.003], [4.592, 1.344, 11.616], [7.689, 10.376, 12.098], [9.906, 6.711, 11.265], [9.361, 3.34, 5.665], [0.924, 1.578, 5.538], [7.606, 2.42, 8.275], [9.434, 7.773, 8.183], [8.337, 8.736, 5.864], [10.111, 7.661, 9.786], [4.711, 6.505, 7.513], [5.976, 3.57, 11.174], [7.852, 10.403, 7.779], [8.895, 8.742, 10.338], [9.651, 4.77, 6.409], [9.295, 4.494, 7.981], [0.632, 6.43, 9.225], [6.132, 10.405, 5.821], [3.072, 6.178, 5.579], [5.693, 4.047, 14.557], [4.128, 8.732, 6.049], [7.008, 7.414, 7.599], [8.808, 6.131, 6.074], [6.715, 4.896, 8.363], [2.352, 7.602, 7.645], [4.914, 8.462, 14.976], [8.712, 0.802, 5.423], [4.539, 9.101, 11.002], [2.51, 1.845, 7.734], [8.951, 0.866, 10.004], [3.496, 3.891, 11.148], [10.442, 5.828, 13.783], [8.624, 1.684, 24.503], [5.737, 8.605, 19.115], [8.521, 10.433, 20.504], [6.446, 9.431, 17.372], [4.365, 3.395, 18.835], [8.593, 3.435, 22.549], [4.401, 7.086, 18.662], [10.228, 3.464, 19.367], [0.939, 8.67, 24.577], [6.723, 3.911, 19.833], [6.887, 6.674, 19.186], [1.761, 2.617, 17.821], [4.748, 5.172, 23.033], [8.627, 8.676, 24.513], [8.591, 10.424, 22.557], [3.622, 9.76, 16.706], [5.868, 3.426, 22.737], [3.378, 1.677, 24.515], [8.596, 6.934, 22.548], [0.802, 8.711, 17.246], [0.623, 6.929, 22.748], [3.165, 3.458, 20.462], [4.522, 1.778, 20.906], [9.792, 1.555, 20.886], [3.379, 8.668, 24.503], [7.337, 6.926, 24.13], [1.781, 10.393, 18.96], [10.003, 5.18, 23.035], [9.244, 5.217, 20.857], [0.928, 0.605, 15.386], [7.332, 3.43, 24.13], [3.344, 6.906, 22.555], [8.468, 7.044, 20.419], [3.228, 0.016, 20.436], [10.004, 8.675, 23.046], [3.338, 10.429, 22.559], [3.339, 3.417, 22.55], [3.377, 5.163, 24.509], [10.004, 1.678, 23.042], [0.937, 1.678, 24.572], [0.934, 5.178, 24.567], [7.335, 10.428, 24.137], [7.135, 0.964, 13.598], [1.901, 5.015, 20.133], [0.616, 3.428, 22.751], [2.088, 10.424, 24.147], [6.188, 8.673, 24.561], [0.617, 10.425, 22.764], [8.505, 3.276, 20.439], [5.594, 5.152, 18.664], [6.182, 5.177, 24.559], [8.04, 1.567, 15.369], [8.624, 5.184, 24.5], [0.394, 5.307, 18.645], [5.804, 1.923, 19.086], [7.218, 1.427, 20.54], [7.267, 8.862, 20.374], [2.087, 6.92, 24.14], [3.146, 6.899, 20.385], [2.007, 8.674, 20.643], [4.747, 1.677, 23.039], [9.803, 8.669, 20.893], [6.185, 1.683, 24.562], [2.018, 1.807, 20.494], [6.516, 4.026, 17.174], [4.755, 8.672, 23.037], [0.505, 1.582, 19.038], [5.863, 10.427, 22.753], [9.835, 7.035, 18.952], [2.088, 3.424, 24.138], [5.869, 6.922, 22.739], [4.502, 8.576, 20.851], [6.244, 8.005, 12.542], [7.772, 2.108, 18.234], [1.837, 7.06, 18.79], [5.233, 10.215, 16.053], [9.306, 4.63, 17.36], [4.858, 0.014, 19.188], [3.107, 2.897, 15.458], [5.337, 0.782, 14.464], [9.985, 1.792, 17.176], [1.024, 5.68, 16.701], [0.704, 8.713, 19.129], [9.717, 10.231, 18.842], [4.779, 3.471, 16.123], [9.334, 7.276, 15.843], [8.183, 4.518, 15.146], [9.444, 9.827, 16.096], [1.274, 2.293, 15.978], [1.008, 8.027, 12.943], [10.268, 10.25, 12.09], [9.906, 5.606, 15.56], [8.442, 2.959, 16.693], [5.275, 1.671, 16.978], [2.857, 7.44, 16.463], [0.042, 3.453, 15.29], [6.655, 6.6, 14.702], [4.459, 5.27, 20.767]]}, "structure_after_r2SCAN": {"cell_angstrom": [10.5, 10.5, 30.0], "elements": "Si Si Si O Si O Si O O O O Si Si Si Si O O Si O Si Si O O Si O Si O O Si O O Si O Si O Si Si O Si Si Si O O O O O O O O Si O O O O Si O O O O O O O O O O O O O O O O O O Hf Hf O O O O O O O O O Hf O O O O O O O O Hf O O O Hf O Hf O O Hf O Hf Hf Hf O O O Hf O O Hf Hf O O Hf O O Hf Hf O O O Hf Hf O O Hf Hf O Hf O O O O Hf Hf O O Hf O O O O O Nb O O O O O O Nb O Nb O O Ac Nb O O Nb Nb O Ac O O O", "tags": "10111100011101110101110110100110100001000111000001010100100100000101011121111211211122212221211122121122112222222211222211212111121121211212122111111111111111111111111111", "positions_angstrom": [[5.245, 7.63, 11.254], [4.583, 10.281, 6.348], [3.239, 5.518, 11.293], [7.992, 2.569, 12.666], [8.873, 10.112, 11.029], [8.375, 3.985, 10.313], [7.96, 3.932, 8.734], [3.571, 0.845, 5.59], [2.392, 4.998, 7.852], [4.555, 5.057, 16.628], [5.85, 6.973, 9.909], [6.431, 8.081, 13.968], [2.43, 1.911, 6.107], [3.629, 10.468, 11.257], [4.686, 2.782, 10.771], [2.913, 0.577, 9.945], [4.439, 0.126, 7.951], [0.499, 6.52, 12.341], [9.932, 1.533, 7.606], [7.052, 5.081, 14.122], [7.558, 3.747, 11.662], [4.357, 6.462, 12.045], [4.771, 2.489, 9.129], [0.984, 9.286, 11.833], [1.837, 5.629, 12.076], [3.667, 1.329, 8.753], [3.182, 6.288, 9.893], [2.744, 3.464, 5.679], [8.448, 7.494, 6.905], [7.341, 9.386, 14.467], [2.356, 10.102, 12.199], [3.612, 7.319, 6.635], [0.867, 8.719, 10.326], [7.721, 10.218, 6.167], [0.664, 5.128, 5.986], [2.115, 6.365, 8.684], [6.062, 6.389, 8.374], [7.463, 5.096, 12.578], [2.249, 4.91, 6.227], [8.604, 1.15, 8.46], [9.87, 1.815, 6.003], [4.537, 1.333, 11.627], [7.533, 10.403, 11.893], [9.884, 6.697, 11.232], [9.361, 3.34, 5.665], [0.924, 1.578, 5.538], [7.606, 2.42, 8.275], [9.434, 7.773, 8.183], [8.337, 8.736, 5.864], [10.089, 7.66, 9.754], [4.711, 6.505, 7.513], [6.059, 3.409, 11.216], [7.852, 10.403, 7.779], [8.837, 8.7, 10.322], [9.651, 4.77, 6.409], [9.295, 4.494, 7.981], [0.646, 6.441, 9.244], [6.132, 10.405, 5.821], [3.072, 6.178, 5.579], [5.836, 3.998, 14.419], [4.128, 8.732, 6.049], [7.008, 7.414, 7.599], [8.808, 6.131, 6.074], [6.715, 4.896, 8.363], [2.352, 7.602, 7.645], [5.028, 8.446, 14.734], [8.712, 0.802, 5.423], [4.486, 9.09, 11.062], [2.51, 1.845, 7.734], [9.008, 0.854, 9.987], [3.584, 3.922, 11.169], [10.437, 5.77, 13.687], [8.879, 1.62, 24.138], [5.966, 8.537, 18.776], [8.734, 10.389, 20.136], [6.813, 9.42, 17.126], [4.579, 3.313, 18.491], [8.848, 3.371, 22.183], [4.623, 7.002, 18.364], [10.622, 3.363, 19.111], [1.194, 8.606, 24.211], [6.956, 3.888, 19.613], [7.123, 6.621, 18.845], [2.05, 2.46, 17.503], [5.003, 5.108, 22.668], [8.882, 8.613, 24.147], [8.846, 10.36, 22.191], [4.013, 9.495, 16.756], [6.123, 3.362, 22.371], [3.633, 1.613, 24.15], [8.851, 6.871, 22.182], [1.102, 8.652, 16.897], [0.878, 6.865, 22.382], [3.371, 3.362, 20.107], [4.773, 1.765, 20.571], [10.054, 1.454, 20.538], [3.634, 8.604, 24.138], [7.592, 6.862, 23.764], [2.047, 10.327, 18.628], [10.258, 5.117, 22.669], [9.578, 5.189, 20.411], [1.204, 0.646, 15.049], [7.587, 3.366, 23.764], [3.599, 6.842, 22.19], [8.704, 7.026, 20.054], [3.505, -0.055, 20.077], [10.259, 8.612, 22.681], [3.593, 10.365, 22.193], [3.594, 3.353, 22.184], [3.632, 5.1, 24.144], [10.259, 1.614, 22.676], [1.192, 1.615, 24.206], [1.189, 5.114, 24.202], [7.59, 10.364, 23.772], [7.158, 0.965, 13.439], [2.159, 4.982, 19.907], [0.871, 3.364, 22.385], [2.343, 10.36, 23.781], [6.443, 8.61, 24.195], [0.872, 10.362, 22.398], [8.778, 3.188, 20.025], [5.818, 5.097, 18.432], [6.438, 5.113, 24.193], [8.132, 1.521, 15.238], [8.879, 5.121, 24.135], [0.568, 5.275, 18.482], [6.112, 1.926, 18.818], [7.448, 1.389, 20.342], [7.507, 8.804, 20.028], [2.342, 6.856, 23.775], [3.376, 6.827, 20.044], [2.272, 8.61, 20.288], [5.002, 1.614, 22.674], [10.047, 8.635, 20.568], [6.44, 1.619, 24.197], [2.275, 1.702, 20.194], [6.73, 3.731, 17.023], [5.01, 8.608, 22.671], [0.763, 1.468, 18.712], [6.118, 10.363, 22.387], [10.039, 7.073, 18.597], [2.343, 3.36, 23.772], [6.124, 6.858, 22.373], [4.756, 8.504, 20.521], [6.381, 7.954, 12.38], [8.219, 2.089, 18.184], [2.029, 6.955, 18.493], [5.476, 10.122, 15.894], [9.416, 4.614, 17.294], [5.208, -0.028, 18.971], [3.26, 2.924, 15.211], [5.393, 0.777, 14.342], [10.231, 1.677, 16.894], [1.154, 5.566, 16.493], [0.963, 8.648, 18.759], [9.959, 10.116, 18.486], [4.933, 3.329, 15.953], [9.412, 7.285, 15.738], [8.269, 4.542, 15.068], [9.656, 9.795, 15.799], [1.421, 2.298, 15.693], [0.989, 8.01, 12.9], [10.136, 10.185, 12.137], [9.974, 5.616, 15.477], [8.694, 2.915, 16.439], [5.464, 1.523, 16.79], [3.124, 7.261, 16.14], [-0.034, 3.39, 15.189], [6.776, 6.605, 14.597], [4.723, 5.191, 20.413]]}, "run_times": ["melt and quench of 2 cells with the learned potential PET-MAD, 64 runs (170 atoms): 3,037 to 6,193 s each on 4 vCPUs (AMD EPYC, Intel Xeon).", "r²SCAN relaxation, 128 runs (170 atoms): 350 to 2,711 s each on 16 vCPUs (AMD EPYC, Intel Xeon).", "HSE06 single point, 4 runs (170 atoms): 1,071 to 3,193 s each on 16 vCPUs (AMD EPYC, Intel Xeon)."]}